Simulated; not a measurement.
{"material": "amorphous SiO₂/largely crystalline HfO₂ with an oxide layer of 50% Dy and 50% Gd, at 3.6×10¹⁴ cations/cm²", "family": "thinner and thicker dipole layers between amorphous silica and largely crystalline hafnia", "design": {"dopant": "Dy", "codopant": "Gd", "share": 50, "cations": 4}, "added_cations_1e14_per_cm2": {"Dy": 1.81, "Gd": 1.81}, "method": "Learned potentials made this structure. NEP89 quenched the two films, and PET-MAD relaxed them, and then, with every mass set to 25 u, melted the middle of the stack at 5000 K, held it at 3200 K for 4.5 ps, cooled it to 1400 K in 9 ps and then to 100 K, and relaxed it. r²SCAN in VASP at 420 eV (PAW, Γ point, dipole correction) then relaxed it for up to 12 steps, towards 0.12 eV/Å. Atoms tagged 0 stayed where the potentials put them, and those tagged 2 moved as one body. A threshold shift is the vacuum step of a blank, which is the same stack with a layer of HfO₂, less this stack's. The learned potential is poor for open 4f shells, so it melted Y in place of Dy, and only the DFT relaxation tells the two apart. There Dy is trivalent, with its 4f electrons held in the core, so their levels are left out of the gap. The learned potential is poor for open 4f shells, so it melted Y in place of Gd, and only the DFT relaxation tells the two apart. There Gd is trivalent, with its 4f electrons held in the core, so their levels are left out of the gap. Our DFT code has no PAW file of Eu, Gd or Yb with 4f in the core, so VASP calculated these cells. The undoped ones are our DFT code's. The blank's layer has as many cations as this one. What HSE06 adds to the blank is taken from a blank with eight. No cell was tested for whether bonds still join the silica to the hafnia.", "check_against_measurements": "At this dose the method failed its check. With La, Al and Y, mean shifts from the blank were 0.165 V off, where predicting no shift gives 0.166, though the three came out in the measured order. From the stack with no layer, which wasn't the check's zero, they were 0.05 V off. The measured values were interpolated or scaled from other doses, and the other elements and quantities are unchecked at this one. Measured with Dy alone, in other stacks: about −0.25 V from a 1 nm cap, of which an unknown share reached the interface (Van Elshocht et al., Journal of Vacuum Science and Technology B 27, 209, 2009). Measured with Gd alone, in other stacks: about −0.35 V from a cap of unknown dose, though +0.11 V without the gate's silicon overlayer (Caraveo-Frescas et al., Applied Physics Letters, 2012).", "limits": "There is no silicon channel, gate metal or fixed charge, and the layer was put at the interface by hand. The potentials have no explicit long-range electrostatics. PET-MAD's energies favour large dipoles more than r²SCAN's do, so it probably exaggerates differences between layers. The slab's free faces can set its gap. The melt's height is fixed by an assumed volume for each oxide, which the added thickness mostly repeats.", "note": "This is one small glass. Its step scatters from glass to glass by 0.6 to 1.2 V, depending on the layer, so only the mean of many is a prediction. A state's shares are of its weight inside VASP's PAW spheres, and another division would give other shares.", "caution": "Some of these results are doubtful; see the notes after them.", "zero_of_the_shifts": "The blank only adds HfO₂ to HfO₂, which should shift nothing, yet its vacuum step lies 0.21 ± 0.05 V from that of the stack with no layer, for an unknown cause. So the zero of these shifts is unsure by about that much, and those from the blank were mostly more negative than the measured ones.", "threshold_shift_of_all_cells_V": {"mean": -0.305, "standard_error": 0.072, "cells": 127, "mean_from_the_stack_with_no_layer": -0.09}, "r2SCAN": {"vacuum_step_hafnia_less_silica_eV": -1.312, "slab_gap_eV": 4.024, "highest_filled_state_shares": {"Si": 0.0, "O": 0.91, "Hf": 0.05, "Dy": 0.03, "Gd": 0.01}, "lowest_empty_state_shares": {"Si": 0.0, "O": 0.13, "Hf": 0.84, "Dy": 0.01, "Gd": 0.01}, "threshold_shift_V": -0.128, "largest_force_left_eV_per_angstrom": 0.067, "dopants": {"Dy": {"effective_coordination_number": 3.72, "oxygen_bond_angstrom": 2.172, "share_of_its_oxygens_on_Si": 0.29, "share_of_its_oxygens_on_Hf": 0.71}, "Gd": {"effective_coordination_number": 5.38, "oxygen_bond_angstrom": 2.268, "share_of_its_oxygens_on_Si": 0.45, "share_of_its_oxygens_on_Hf": 0.73}}, "Si_O_Si_bridges": 42, "oxygens_on_one_Si": 12, "O_O_bonds": 0}, "structure_from_the_learned_potentials": {"cell_angstrom": [10.5, 10.5, 28.0], "elements": "Si Si Si O O Si O Si O O O O O Si O Si O Si O O O Si O O Si O O O O O Si Si Si O Si Si O Si O O O O Si O Si O O O O O Si Si O O O Si Si O O O Si O O Si O O O O O O O O O O Hf O Hf Hf Hf O O Hf O O O O O O Hf Hf O Hf Hf O O Hf Hf O O Hf Hf Hf O O O Hf O Hf O Hf Hf O O O O O Hf O O Hf O O O O O O O O O O Hf O O O O O Hf O O Hf O O O Hf Dy O Gd Gd O O O O O Dy", "tags": "0111111110000101010111011111001000110011111001111100000000010000100101112111222211211221122121221212212121112212111211221111212112112221212222211111111111", "positions_angstrom": [[6.223, 4.49, 6.543], [7.513, 3.141, 9.016], [8.659, 4.895, 13.1], [5.084, 2.98, 12.422], [2.681, 7.538, 13.274], [10.038, 6.159, 10.547], [0.528, 5.06, 9.706], [10.096, 9.848, 12.937], [0.96, 5.942, 14.735], [4.187, 0.811, 5.892], [7.568, 8.087, 5.994], [6.368, 3.982, 8.071], [7.666, 4.291, 5.795], [5.446, 6.958, 11.96], [9.73, 7.758, 7.475], [5.609, 1.912, 11.312], [4.166, 2.169, 8.086], [7.496, 10.286, 11.653], [9.373, 4.705, 7.729], [7.238, 4.638, 12.345], [10.241, 8.374, 13.548], [3.235, 8.833, 12.463], [4.89, 8.663, 6.347], [1.636, 1.259, 16.172], [4.739, 9.452, 17.273], [4.689, 5.505, 12.301], [8.697, 6.829, 9.884], [7.199, 8.862, 10.921], [3.679, 10.112, 8.186], [10.27, 10.38, 7.203], [7.692, 0.441, 8.891], [9.988, 9.17, 8.216], [6.169, 7.696, 6.803], [6.127, 0.39, 8.368], [7.209, 7.598, 9.863], [5.749, 4.393, 12.964], [9.416, 6.224, 5.445], [9.2, 7.764, 5.94], [9.008, 3.509, 9.675], [1.68, 2.907, 13.766], [4.571, 8.283, 11.726], [10.465, 9.794, 11.318], [1.022, 8.865, 10.497], [8.571, 9.499, 8.894], [10.389, 3.931, 8.742], [6.203, 6.57, 10.584], [8.062, 1.827, 8.128], [9.767, 5.443, 11.982], [0.65, 7.306, 10.785], [8.5, 10.229, 12.906], [9.216, 4.729, 6.099], [3.746, 9.859, 6.566], [6.428, 7.874, 8.426], [5.076, 3.48, 5.937], [2.205, 9.547, 6.025], [0.645, 10.102, 5.869], [0.906, 2.618, 6.2], [0.977, 9.071, 8.837], [0.717, 1.18, 5.397], [6.513, 2.758, 10.253], [3.995, 2.358, 6.466], [5.842, 6.102, 6.504], [2.51, 2.918, 6.074], [4.596, 0.791, 8.849], [4.461, 1.144, 10.417], [0.59, 2.769, 7.82], [10.373, 3.712, 5.523], [2.435, 9.23, 11.095], [10.183, 8.895, 5.174], [6.338, 7.292, 13.227], [6.233, 0.671, 12.163], [6.002, 4.508, 14.566], [9.746, 4.524, 21.004], [4.115, 2.334, 15.252], [7.944, 4.426, 17.477], [3.185, 5.624, 16.994], [0.997, 0.39, 21.297], [6.246, 8.298, 22.394], [2.742, 3.051, 22.396], [6.246, 9.772, 21.004], [3.691, 3.222, 17.88], [9.898, 2.108, 18.573], [6.245, 1.799, 20.811], [9.703, 0.632, 16.936], [0.376, 0.45, 13.835], [4.494, 1.755, 22.769], [0.995, 1.76, 22.769], [4.59, 0.964, 19.217], [6.407, 1.718, 18.634], [9.745, 3.053, 22.396], [2.747, 9.774, 21.01], [9.64, 6.972, 18.676], [6.242, 3.05, 22.395], [9.536, 3.285, 16.912], [0.995, 7.008, 22.769], [9.748, 8.302, 22.398], [2.684, 1.33, 14.407], [2.746, 1.802, 20.81], [8.32, 8.55, 15.765], [4.495, 0.388, 21.295], [4.493, 5.636, 21.289], [8.208, 9.651, 17.425], [6.248, 7.048, 20.807], [4.475, 5.594, 19.254], [7.991, 1.755, 22.767], [1.0, 10.016, 17.11], [6.29, 5.787, 17.003], [2.794, 1.595, 18.566], [7.996, 7.005, 22.762], [0.994, 5.641, 21.293], [6.022, 6.876, 18.737], [0.991, 4.202, 22.822], [8.102, 3.058, 18.981], [0.887, 5.886, 19.104], [1.249, 3.088, 18.733], [4.494, 4.196, 22.817], [10.036, 7.22, 15.121], [4.879, 8.45, 18.535], [9.751, 1.804, 20.812], [2.746, 8.3, 22.396], [3.288, 10.162, 13.416], [1.018, 0.519, 18.986], [4.807, 8.458, 15.962], [8.055, 0.554, 19.055], [7.994, 4.197, 22.818], [7.968, 5.691, 19.156], [9.748, 9.774, 21.009], [6.13, 10.447, 17.293], [1.149, 8.366, 16.04], [6.244, 4.522, 21.004], [2.616, 4.845, 18.638], [3.547, 5.123, 14.649], [4.497, 7.003, 22.762], [2.744, 7.051, 20.809], [9.756, 7.054, 20.81], [3.234, 10.198, 17.38], [7.994, 5.636, 21.291], [9.28, 6.109, 16.921], [2.742, 4.524, 21.007], [7.995, 0.386, 21.296], [4.497, 9.445, 22.821], [7.994, 9.446, 22.821], [0.998, 9.45, 22.826], [4.588, 4.076, 16.035], [2.086, 5.05, 13.196], [10.077, 8.832, 18.081], [6.734, 7.112, 15.193], [2.905, 7.163, 15.431], [6.343, 3.108, 17.152], [7.693, 8.096, 18.522], [8.022, 0.733, 10.446], [8.555, 6.055, 14.263], [9.204, 3.554, 13.75], [10.257, 2.278, 14.989]]}, "structure_after_r2SCAN": {"cell_angstrom": [10.5, 10.5, 28.0], "elements": "Si Si Si O O Si O Si O O O O O Si O Si O Si O O O Si O O Si O O O O O Si Si Si O Si Si O Si O O O O Si O Si O O O O O Si Si O O O Si Si O O O Si O O Si O O O O O O O O O O Hf O Hf Hf Hf O O Hf O O O O O O Hf Hf O Hf Hf O O Hf Hf O O Hf Hf Hf O O O Hf O Hf O Hf Hf O O O O O Hf O O Hf O O O O O O O O O O Hf O O O O O Hf O O Hf O O O Hf Dy O Gd Gd O O O O O Dy", "tags": "0111111110000101010111011111001000110011111001111100000000010000100101112111222211211221122121221212212121112212111211221111212112112221212222211111111111", "positions_angstrom": [[6.223, 4.49, 6.543], [7.496, 3.133, 9.025], [8.705, 4.638, 12.988], [5.046, 2.833, 12.432], [2.707, 7.248, 13.216], [10.041, 6.104, 10.517], [0.566, 5.036, 9.68], [10.087, 9.625, 12.949], [0.979, 5.619, 14.609], [4.187, 0.811, 5.892], [7.568, 8.087, 5.994], [6.368, 3.982, 8.071], [7.666, 4.291, 5.795], [5.488, 6.782, 11.918], [9.73, 7.758, 7.475], [5.611, 1.808, 11.308], [4.166, 2.169, 8.086], [7.509, 10.191, 11.66], [9.373, 4.705, 7.729], [7.248, 4.387, 12.308], [10.192, 8.117, 13.491], [3.245, 8.583, 12.459], [4.89, 8.663, 6.347], [1.704, 0.926, 16.256], [4.771, 9.039, 17.243], [4.739, 5.333, 12.26], [8.715, 6.791, 9.842], [7.204, 8.773, 10.922], [3.679, 10.112, 8.186], [10.27, 10.38, 7.203], [7.69, 0.431, 8.91], [9.988, 9.17, 8.216], [6.169, 7.696, 6.803], [6.127, 0.39, 8.368], [7.22, 7.531, 9.842], [5.761, 4.217, 12.956], [9.416, 6.224, 5.445], [9.2, 7.764, 5.94], [8.995, 3.525, 9.679], [1.737, 2.582, 13.814], [4.581, 8.085, 11.691], [10.477, 9.699, 11.341], [1.034, 8.798, 10.488], [8.571, 9.499, 8.894], [10.389, 3.931, 8.742], [6.25, 6.443, 10.532], [8.071, 1.821, 8.159], [9.743, 5.313, 11.896], [0.638, 7.251, 10.758], [8.513, 10.097, 12.916], [9.216, 4.729, 6.099], [3.746, 9.859, 6.566], [6.428, 7.874, 8.426], [5.076, 3.48, 5.937], [2.205, 9.547, 6.025], [0.645, 10.102, 5.869], [0.906, 2.618, 6.2], [0.977, 9.071, 8.837], [0.717, 1.18, 5.397], [6.486, 2.681, 10.238], [3.995, 2.358, 6.466], [5.842, 6.102, 6.504], [2.51, 2.918, 6.074], [4.596, 0.791, 8.849], [4.438, 1.08, 10.423], [0.59, 2.769, 7.82], [10.373, 3.712, 5.523], [2.446, 9.102, 11.133], [10.183, 8.895, 5.174], [6.383, 7.093, 13.189], [6.233, 0.564, 12.16], [6.043, 4.298, 14.56], [9.76, 4.073, 20.92], [4.174, 2.011, 15.234], [7.948, 3.994, 17.427], [3.182, 5.207, 16.931], [1.011, -0.062, 21.213], [6.26, 7.847, 22.31], [2.756, 2.6, 22.312], [6.26, 9.32, 20.921], [3.704, 2.831, 17.83], [9.917, 1.69, 18.512], [6.259, 1.348, 20.727], [9.726, 0.215, 16.915], [0.413, 0.147, 13.91], [4.508, 1.303, 22.685], [1.01, 1.308, 22.685], [4.59, 0.548, 19.127], [6.412, 1.286, 18.568], [9.76, 2.602, 22.312], [2.761, 9.323, 20.926], [9.651, 6.535, 18.597], [6.257, 2.599, 22.312], [9.537, 2.874, 16.847], [1.01, 6.556, 22.686], [9.763, 7.851, 22.314], [2.72, 1.0, 14.48], [2.76, 1.351, 20.727], [8.384, 8.178, 15.728], [4.51, -0.064, 21.212], [4.507, 5.185, 21.206], [8.25, 9.233, 17.4], [6.263, 6.597, 20.723], [4.489, 5.172, 19.183], [8.006, 1.304, 22.683], [0.984, 9.624, 17.078], [6.265, 5.334, 16.985], [2.799, 1.183, 18.449], [8.011, 6.554, 22.679], [1.009, 5.19, 21.209], [6.034, 6.454, 18.684], [1.006, 3.75, 22.739], [8.118, 2.62, 18.907], [0.892, 5.449, 19.028], [1.252, 2.661, 18.672], [4.508, 3.745, 22.733], [10.052, 6.898, 15.027], [4.901, 8.03, 18.505], [9.766, 1.353, 20.729], [2.76, 7.849, 22.312], [3.316, 9.849, 13.494], [1.042, 0.094, 18.935], [4.869, 8.04, 15.94], [8.059, 0.124, 19.005], [8.008, 3.746, 22.735], [7.993, 5.253, 19.086], [9.762, 9.323, 20.925], [6.159, 10.028, 17.255], [1.116, 7.999, 15.98], [6.259, 4.07, 20.92], [2.628, 4.427, 18.579], [3.601, 4.769, 14.589], [4.511, 6.552, 22.679], [2.758, 6.6, 20.725], [9.77, 6.602, 20.726], [3.256, 9.756, 17.3], [8.008, 5.185, 21.208], [9.279, 5.71, 16.841], [2.757, 4.073, 20.924], [8.009, -0.065, 21.212], [4.512, 8.993, 22.737], [8.008, 8.995, 22.738], [1.012, 8.999, 22.742], [4.626, 3.754, 16.032], [2.162, 4.691, 13.14], [10.098, 8.407, 18.056], [6.755, 6.737, 15.176], [2.926, 6.837, 15.389], [6.348, 2.698, 17.106], [7.706, 7.649, 18.428], [8.025, 0.678, 10.478], [8.59, 5.737, 14.197], [9.311, 3.282, 13.564], [10.3, 2.042, 14.892]]}, "notes_on_the_results": {"known_limit": "Where our DFT code holds a lanthanide's 4f shell in the core, it uses pslibrary's PAW files with an added f projector. That projector was set by agreement with VASP, so a repeat in VASP isn't wholly independent. "}, "run_times": ["melt and quench of 2 cells with the learned potential PET-MAD, 64 runs (154 atoms): 1,922 to 4,210 s each on 4 vCPUs (AMD EPYC, Intel Xeon).", "r²SCAN relaxation in VASP, 128 runs (154 atoms): 624 to 10,352 s each on 16 vCPUs (AMD EPYC, Intel Xeon).", "HSE06 single point in VASP, 4 runs (154 atoms): 999 to 1,909 s each on 16 vCPUs (AMD EPYC, Intel Xeon)."]}